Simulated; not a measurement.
{"formula": "RuAsP", "space_group": "Pmn2_1", "property": "orbital make-up of the electronic states", "method": {"name": "r²SCAN, with Löwdin's projections of the states", "program": "our DFT code", "known_error": "In our tests on 61 crystals, our DFT code and VASP agreed within 0.05 eV on a centre and 1 point on a share nine times in ten, but another choice of orbitals often changes a share by 10 to 60% of itself, and typically moves a centre by 0.1 eV, or by 0.3 for an early metal's d and 0.7 for a metal's p."}, "notes": ["Our DFT code projects the states on free atoms' orbitals, made orthogonal by Löwdin's method, and our own script averages over energy, so counts and shares are approximate.", "A shell's centre is the mean energy of the middle 80% of its filled states, over all its element's atoms, and its marks are the means around their 10% and 90% points. Its count includes its share of the bonds, so a formally empty shell has one too.", "Energies are from the valence-band top, and states are counted down to −12 eV, or −17 for As 4s, As 4p and P 3p. A shell may have gaps between its marks, so its centre is a mean and needn't be a level. Weight in a distant band can pull a mark far out, and the centre too.", "The shares of the highest filled and the lowest empty state are means over any states that are degenerate with them. Those within 0.3 eV can differ, since a flatter band nearby can outweigh that state.", "The rest of the states lies in shells that aren't named, such as most elements' outer s, or in no orbital, as between the atoms. Most metals' empty p shells aren't projected on, so their neighbours' counts and shares take in part of that weight."], "structure": {"cell": {"a": 2.947, "b": 5.284, "c": 6.049}, "sites": [["Ru", "2a", 0, 0.2332, 0], ["As", "2a", 0, 0.4119, 0.3769], ["P", "2a", 0, 0.0772, 0.6367]], "relaxed_in": "r²SCAN", "starting_structure": "a calculated one from the Open Quantum Materials Database"}, "values": {"filled_shells": {"Ru 4d": {"electrons_per_atom": 7.3, "centre_eV": -2.5, "lower_mark_eV": -5.7, "upper_mark_eV": -0.7}, "As 4s": {"electrons_per_atom": 1.6, "centre_eV": -10.86, "lower_mark_eV": -13.2, "upper_mark_eV": -5.3}, "As 4p": {"electrons_per_atom": 3.3, "centre_eV": -3.46, "lower_mark_eV": -7.7, "upper_mark_eV": -0.7}, "P 3p": {"electrons_per_atom": 3.3, "centre_eV": -3.62, "lower_mark_eV": -7.3, "upper_mark_eV": -0.9}}, "shares_within_0.3_eV_of_the_valence_band_top_percent": {"Ru 4d": 45, "As 4p": 27, "P 3p": 22, "As 4s": 1, "the rest": 5}, "shares_within_0.3_eV_of_the_conduction_band_bottom_percent": {"Ru 4d": 58, "As 4p": 24, "P 3p": 15, "As 4s": 1, "the rest": 3}, "shares_of_the_highest_filled_state_percent": {"As 4p": 39, "P 3p": 36, "Ru 4d": 19, "the rest": 6}, "shares_of_the_lowest_empty_state_percent": {"Ru 4d": 60, "As 4p": 24, "P 3p": 14, "the rest": 2}}, "ground_state": {"method": "r²SCAN", "program": "our DFT code", "energy_above_hull_meV_per_atom": 6, "magnetic_order": "none"}, "notes_on_the_results": {"notes": ["The remaining notes are on the crystal's structure and ground state.", "At its size, the gap in r²SCAN is typically 20 to 40% too narrow, by our tests, and can be under half the real one."]}, "run_times": {"this_property": ["Our DFT code, r²SCAN single point with density of states (6 atoms, 300 k-points, 1,881-point k-mesh for the density of states): 18 s on 16 vCPUs (AMD EPYC)."]}}